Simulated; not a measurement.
{"formula": "Mg10Zn3Ga3", "space_group": "P-62m", "property": "Bader charges", "method": {"name": "r²SCAN, with Bader's analysis of the density", "program": "our DFT code", "known_error": "In our tests on over 100 crystals, our DFT code's and VASP's mean charges of an element differed by 0.01 e in the median, and by about 0.3 e at most, in perchlorates, where our DFT code's match a calculation with all the electrons."}, "notes": ["Sites are numbered by element in the order of the structure's list, and are given only where an element's atoms differ by 0.05 e or more.", "A Bader charge is not an oxidation state: in a salt it's usually smaller, and in an alloy it also counts how the atoms share the space.", "Our own script averages the atoms' charges, and gives any maximum of the density on a bond between two like atoms of a non-metal or metalloid to those atoms.", "Electrons between the atoms, as in an electride, count as an atom's unless the density has a maximum there."], "structure": {"cell": {"a": 7.994, "c": 5.662}, "sites": [["Mg", "3f", 0.2454, 0, 0], ["Mg", "3g", 0.7467, 0, 0.5], ["Mg", "4h", "1/3", "2/3", 0.2502], ["Zn", "3f", 0.6, 0, 0], ["Ga", "3g", 0.3928, 0, 0.5]], "relaxed_in": "r²SCAN", "starting_structure": "a calculated one from the Alexandria database"}, "values": {"mean_charges_e": {"Mg": 1.45, "Zn": -2.27, "Ga": -2.56}, "charges_of_unlike_sites_e": {"Mg1": 1.39, "Mg2": 1.44, "Mg3": 1.5}, "mean_basin_volumes_Å3": {"Mg": 8.0, "Zn": 37.4, "Ga": 40.4}}, "ground_state": {"method": "r²SCAN", "program": "our DFT code", "energy_above_hull_meV_per_atom": 42, "magnetic_order": "none"}, "run_times": {"this_property": ["Our DFT code, r²SCAN single point with Bader charges (16 atoms, 441 k-points): 21 s on 16 vCPUs (AMD EPYC)."]}}